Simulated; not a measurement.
{"formula": "SrPbBr4", "space_group": "C2/m", "property": "relaxed structure and formation energy", "method": {"name": "r²SCAN+rVV10", "program": "dft", "known_error": "On layered crystals in our tests, it missed measured formation enthalpies by 0.08 eV per atom and volumes by 1.9% on average. Its competing phases and elements may have used any of our builds. Put on one zero, their energies agreed within 0.13 meV per atom in nine of ten, but about one magnetic run in fifty ended in another state."}, "notes": ["A learned potential took the relaxation's first steps, and DFT finished it. No distortion of lower symmetry was looked for, except any that an order of spins or orbitals brings, so the crystal may be unstable against one.", "The values with spin–orbit coupling rest on a further run, with no atom moved. All the others leave it out. In our tests on four compounds of Pb, formation energies lay 0.12 eV per atom below measured enthalpies on average without the coupling, and 0.03 below with it.", "The hull is built from a list of measured and predicted phases of these elements, in the same method. Most of those were relaxed by a learned potential and then loosely by DFT, which in a few left the potential's cell as it was.", "Without spin–orbit coupling, which lowers free atoms of Tl, Pb, Bi and Po, the cohesive energy is too high.", "A label such as Br1 counts that element's sites, in the structure's order.", "The formation energy is relative to fcc Sr (ferromagnetic in r²SCAN+rVV10, unlike the real metal; the moments lower that metal by about 8 meV per Sr atom), fcc Pb and solid Br₂.", "Our list of phases has no other structure of this formula, so none was compared.", "Without spin–orbit coupling, the gap in r²SCAN+rVV10 of a halide of Tl or Pb is typically about 10% too narrow.", "With spin–orbit coupling a gap in r²SCAN+rVV10 is usually too narrow, so it needn't be nearer the real one than the gap without."], "values": {"formation_energy_eV_per_atom": -1.689, "energy_above_hull_meV_per_atom": 50, "cohesive_energy_eV_per_atom": 3.52, "band_gap_eV": 3.43, "gap_is_direct": false, "least_direct_gap_eV": 3.54, "density_g_per_cm3": 4.74, "volume_Å3_per_atom": 35.84, "magnetic_order": "none", "formation_energy_with_spin_orbit_eV_per_atom": -1.64, "band_gap_with_spin_orbit_eV": 2.92, "least_direct_gap_with_spin_orbit_eV": 2.99, "dimensions_of_bonding": 2, "is_polar": false, "nearest_neighbours_Å": {"Pb–Br": 3.03, "Sr–Br": 3.04}, "neighbours": {"Sr": "6 Br (4 at 3.04 and 2 at 3.05 Å) [SrBr₆ octahedron, angles 85 to 95°]", "Pb": "6 Br (2 at 3.03 and 4 at 3.05 Å) [PbBr₆ octahedron, angles 85 to 95°]", "Br1": "2 Pb at 3.05 Å and 1 Sr at 3.05 Å", "Br2": "1 Pb at 3.03 Å and 2 Sr at 3.04 Å"}, "lowest_mixture_of_other_formulas": [{"formula": "PbBr2", "space_group": "Pnma", "share_of_atoms": 0.5, "formation_energy_eV_per_atom": -1.055, "structure_is_from": "the Materials Project"}, {"formula": "SrBr2", "space_group": "P4/n", "share_of_atoms": 0.5, "formation_energy_eV_per_atom": -2.424, "structure_is_from": "the Materials Project"}], "energy_above_that_mixture_meV_per_atom": 50}, "structure": {"cell": {"a": 14.62, "b": 4.475, "c": 7.766, "beta": 122.17}, "sites": [["Sr", "2a", 0, 0, 0], ["Pb", "2d", 0, 0.5, 0.5], ["Br", "4i", 0.1307, 0, 0.4646], ["Br", "4i", 0.371, 0, 0.0388]], "relaxed_in": "r²SCAN+rVV10", "before_relaxation": {"source": "a calculated one from the Alexandria database", "space_group": "C2/m", "cell": {"a": 15.752, "b": 4.558, "c": 7.878, "beta": 119.68}, "sites": [["Sr", "2a", 0, 0, 0], ["Pb", "2d", 0, 0.5, 0.5], ["Br", "4i", 0.1181, 0, 0.4509], ["Br", "4i", 0.3833, 0, 0.0518]]}}, "notes_on_the_results": {"notes": ["Through its 6 Br, Sr shares edges with 2 Sr and 4 Pb. Through its 6 Br, Pb shares edges with 4 Sr and 2 Pb.", "The strongest bonds, judged by their lengths, form layers, and the shortest contact between those is Br–Br at 3.93 Å.", "No moments survive from a start with parallel spins.", "The band gap is indirect, from a point near k = (0, 0.34, 0) to the zone-boundary point k = (1, 0, 0). The least direct gap lies at the zone-boundary point k = (1, 0, −0.5). Here k is in the reciprocal axes of the conventional cell."]}, "run_times": {"relaxation_and_ground_state": ["The learned potential PET-MAD, first guess at the structure, which DFT may not use (6 atoms): 14 s on 4 vCPUs (AMD EPYC).", "r²SCAN+rVV10 single point, 2 runs (6 atoms): 6 s (45 k-points, spin-polarised) and 7 s (36 k-points) on 4 vCPUs (AMD EPYC).", "r²SCAN+rVV10 relaxation, 2 runs (6 atoms, 45 k-points): 8 s (2 steps) and 14 s (7 steps) on 4 vCPUs (AMD EPYC).", "r²SCAN+rVV10 relaxation (6 atoms, 189 k-points, 2 steps): 7 s on 16 vCPUs (AMD EPYC).", "r²SCAN+rVV10 single point with band energies (6 atoms, 45 k-points, bands at 112 k-points): 4 s on 16 vCPUs (AMD EPYC).", "r²SCAN+rVV10 single point with band energies, 2 runs (6 atoms, 45 k-points): 8 s (bands at 27 k-points) and 10 s (bands at 31 k-points) on 4 vCPUs (AMD EPYC).", "r²SCAN+rVV10+SOC single point with band energies, 2 runs (6 atoms, 36 k-points): 4 s (bands at 10 k-points) and 6 s (with a search for the band edges over many further k-points) on 16 vCPUs (AMD EPYC).", "Together these used 10 vCPU-minutes."]}}